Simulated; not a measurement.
{"formula": "SrIrSi", "space_group": "P2_13", "property": "Bader charges", "method": {"name": "r²SCAN, with Bader's analysis of the density", "program": "our DFT code", "known_error": "In our tests on over 100 crystals, our DFT code's and VASP's mean charges of an element differed by 0.01 e in the median, and by about 0.3 e at most, in perchlorates, where our DFT code's match a calculation with all the electrons."}, "notes": ["A Bader charge is not an oxidation state: in a salt it's usually smaller, and in an alloy it also counts how the atoms share the space.", "Our own script averages the atoms' charges, and gives any maximum of the density on a bond between two like atoms of a non-metal or metalloid to those atoms.", "Electrons between the atoms, as in an electride, count as an atom's unless the density has a maximum there.", "The values leave out spin–orbit coupling."], "values": {"mean_charges_e": {"Sr": 1.4, "Ir": -2.31, "Si": 0.91}, "mean_basin_volumes_Å3": {"Sr": 19.2, "Ir": 32.8, "Si": 16.0}}, "structure": {"cell": {"a": 6.479}, "sites": [["Sr", "4a", 0.1098, 0.1098, 0.1098], ["Ir", "4a", 0.8382, 0.8382, 0.8382], ["Si", "4a", 0.4028, 0.4028, 0.4028]], "relaxed_in": "r²SCAN", "starting_structure": "a calculated one from the Alexandria database"}, "ground_state": {"method": "r²SCAN", "program": "our DFT code", "energy_above_hull_meV_per_atom": 33, "magnetic_order": "none"}, "notes_on_the_results": {"notes": ["The remaining notes are on the crystal's structure and ground state.", "The crystal lies 33 meV per atom above another structure of this formula, one from OQMD in space group P4/nmm."]}, "run_times": {"this_property": ["Our DFT code, r²SCAN single point with Bader charges (12 atoms, 432 k-points): 37 s on 4 vCPUs (AMD EPYC)."]}}